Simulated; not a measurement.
{"formula": "TaNbO4", "space_group": "P2/c", "property": "relaxed structure and formation energy", "method": {"name": "r²SCAN", "program": "dft", "known_error": "On oxides and halides in our tests, it missed measured formation enthalpies by 0.07 eV per atom and volumes by 1% on average. Its competing phases and elements may have used any of our builds. Put on one zero, their energies agreed within 0.13 meV per atom in nine of ten, but about one magnetic run in fifty ended in another state."}, "notes": ["A learned potential took the relaxation's first steps, and DFT finished it. No distortion of lower symmetry was looked for, except any that an order of spins or orbitals brings, so the crystal may be unstable against one.", "The values with spin–orbit coupling rest on a further run, with no atom moved. All the others leave it out.", "The hull is built from a list of measured and predicted phases of these elements, in the same method. Most of those were relaxed by a learned potential and then loosely by DFT, which in a few left the potential's cell as it was.", "In our tests the cohesive energies of 22 transition metals missed by 0.4 eV per atom on average, and a compound carries its elements' errors in proportion.", "The states at the Fermi level are averaged over about 0.1 eV.", "A label such as O1 counts that element's sites, in the structure's order.", "The formation energy is relative to bcc Ta, bcc Nb and O₂ molecules."], "caution": "Some of these results are doubtful; see the notes after them.", "structure": {"cell": {"a": 4.908, "b": 5.787, "c": 4.976, "beta": 93.54}, "sites": [["Ta", "2e", 0, 0.1591, 0.25], ["Nb", "2f", 0.5, 0.618, 0.25], ["O", "4g", 0.2225, 0.1178, 0.5902], ["O", "4g", 0.2447, 0.3626, 0.0861]], "relaxed_in": "r²SCAN", "before_relaxation": {"source": "a calculated one from the Alexandria database", "space_group": "P2/c", "cell": {"a": 4.934, "b": 5.863, "c": 5.038, "beta": 93.39}, "sites": [["Ta", "2e", 0, 0.1572, 0.25], ["Nb", "2f", 0.5, 0.619, 0.25], ["O", "4g", 0.2223, 0.1172, 0.5897], ["O", "4g", 0.2458, 0.3622, 0.0869]]}}, "values": {"formation_energy_eV_per_atom": -2.809, "energy_above_hull_meV_per_atom": 71, "cohesive_energy_eV_per_atom": 7.1, "band_gap_eV": 0.0, "states_at_fermi_level_per_eV_per_atom": 0.12, "unenhanced_sommerfeld_coefficient_mJ_per_K2_per_mol_of_atoms": 0.28, "density_g_per_cm3": 7.95, "volume_Å3_per_atom": 11.75, "magnetic_order": "none", "formation_energy_with_spin_orbit_eV_per_atom": -2.807, "band_gap_with_spin_orbit_eV": 0.0, "states_at_fermi_level_with_spin_orbit_per_eV_per_atom": 0.12, "dimensions_of_bonding": 3, "is_polar": false, "nearest_neighbours_Å": {"Ta–O": 1.9, "Nb–O": 2.07}, "neighbours": {"Ta": "6 O (2 at 1.90, 2 at 1.97 and 2 at 2.12 Å) [TaO₆ octahedron, uneven bonds, angles 82 to 103°]", "Nb": "6 O (2 at 2.07, 2 at 2.15 and 2 at 2.17 Å) and 2 Nb at 2.84 Å [NbO₆ octahedron, angles 82 to 96°]", "O1": "2 Ta at 1.97 and 2.12 Å and 1 Nb at 2.17 Å", "O2": "1 Ta at 1.90 Å and 2 Nb at 2.07 and 2.15 Å"}, "shortest_distances_of_other_pairs_Å": {"Ta–Ta": 3.1, "Ta–Nb": 3.62}, "lowest_mixture_of_other_formulas": [{"formula": "Ta2O5", "space_group": "C2/c", "share_of_atoms": 0.583, "formation_energy_eV_per_atom": -3.09, "structure_is_by_analogy": true}, {"formula": "Nb2O3", "space_group": "R-3", "share_of_atoms": 0.417, "formation_energy_eV_per_atom": -2.586, "structure_is_by_analogy": true}], "energy_above_that_mixture_meV_per_atom": 71}, "notes_on_the_results": {"notes": ["Through its 6 O, Ta shares edges with 2 Ta, and corners with 8 Nb. Through its 6 O, Nb shares edges with 2 Nb, and corners with 8 Ta.", "Another structure of this formula, one from OQMD in space group C2/m, lies 14 meV per atom below the crystal. That structure has a formation energy of −2.823 eV per atom and 13.5 Å³ per atom, and is listed with 12 atoms in its primitive cell. On its own mesh of k-points, that structure's gap is 0.3 eV in r²SCAN (a full calculation, which looks between those k-points, may find it up to 1 eV narrower, or closed).", "No lower state came from starting with parallel or opposed spins.", "It has no gap, as the valence and conduction bands overlap, by at least 0.38 eV.", "With spin–orbit coupling it has no gap, as the valence and conduction bands overlap by at least 0.37 eV. Without it there is none, as they overlap by at least 0.38 eV. The two overlaps come from different k-points, so a change in them needn't all be the coupling's.", "Its bands, in r²SCAN, touch or overlap only slightly, and that functional can close a real gap."]}, "run_times": {"relaxation_and_ground_state": ["The learned potential PET-MAD, first guess at the structure, which DFT may not use (12 atoms): 13 s on 4 vCPUs (AMD EPYC).", "r²SCAN single point, 12 runs (12 atoms): from 10 s (144 k-points, light settings) to 52 s (150 k-points, spin-polarised, light settings) on 4 vCPUs (AMD EPYC), summing to 4.4 min.", "r²SCAN single point, 7 runs: from 9 s (12 atoms, 600 k-points) to 17 s (24 atoms, 72 k-points, spin-polarised, light settings) on 16 vCPUs (AMD EPYC), summing to 85 s.", "r²SCAN relaxation (12 atoms, 300 k-points, 9 steps): 16 s on 16 vCPUs (AMD EPYC).", "r²SCAN single point with band energies, 3 runs (12 atoms, 320 k-points): from 8 s (bands at 25 k-points) to 25 s (bands at 1,506 k-points) on 16 vCPUs (AMD EPYC), summing to 46 s.", "r²SCAN single point with density of states (12 atoms, 160 k-points, 1,280-point k-mesh for the density of states): 11 s on 16 vCPUs (AMD EPYC).", "r²SCAN+SOC single point with density of states (12 atoms, 160 k-points, 1,280-point k-mesh for the density of states): 33 s on 16 vCPUs (AMD EPYC).", "r²SCAN+SOC single point with band energies (12 atoms, 160 k-points, bands at 14 k-points): 7 s on 16 vCPUs (AMD EPYC).", "Together these used 71 vCPU-minutes."]}}